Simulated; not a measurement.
{"formula": "Mg(BF4)2", "space_group": "C2/m", "property": "Seebeck coefficient against doping and temperature", "of": {"carriers": "electrons"}, "method": {"name": "Boltzmann equation at a constant relaxation time, on HSE06's bands with spin–orbit coupling, as our own script fitted them to its levels and r²SCAN's", "program": "The DFT code and BoltzTraP2 26.3.1", "known_error": "In our only tests with gaps over 1 eV in r²SCAN, on three oxides and TiCoSb, whose gaps reach 2.2 eV, it fell short of all 14 measured coefficients, typically by a third."}, "notes": ["BoltzTraP2 interpolated the bands from 167 k-points that symmetry leaves distinct, and misses further points near the edges by about 1 meV.", "Each mass is that of one parabolic band with as many electrons and the same conductivity or Seebeck coefficient.", "The values without an axis are for grains of all orientations side by side. In so low a symmetry the axes are the conductivity's principal ones, which are found anew at each doping and temperature.", "While one sign of carrier conducts, the coefficient depends on how the relaxation time changes with energy, and not on its length. The second set of values has scattering in proportion to the density of states, which in doped crystals missed measurements by more, nearly always falling short, and sometimes had the wrong sign.", "The highest power factor is sought among the dopings of 10¹⁷ to 10²¹ per cm³ that give the coefficient the carriers' own sign, and leave the Fermi level within 0.5 eV of the gap.", "Doping only moves the Fermi level in the static crystal's bands, which is crude at 10²¹ per cm³. Phonon drag and polarons are left out, and whether the crystal can be so doped or so heated isn't calculated.", "The remaining notes are on the crystal's structure and ground state.", "The gap of a halide in r²SCAN+rVV10 is typically 25 to 35% too narrow, by our tests."], "caution": "Some of these results are doubtful; see the notes after them.", "values": {"net_doping_per_cm3": [1e+18, 1e+19, 1e+20, 1e+21], "seebeck_coefficient_microvolt_per_K": {"300 K": [-434, -241, -84, null], "600 K": [-524, -327, -146, null], "900 K": [-577, -379, -191, null]}, "seebeck_coefficient_with_scattering_by_density_of_states_microvolt_per_K": {"300 K": [-385, -197, -58, null], "600 K": [-476, -282, -110, null], "900 K": [-529, -332, -150, null]}, "seebeck_coefficient_by_axis_microvolt_per_K": {"best conducting": {"300 K": [-434, -241, -84, null], "600 K": [-524, -327, -146, null], "900 K": [-577, -379, -191, null]}, "second": {"300 K": [-434, -241, -84, null], "600 K": [-524, -327, -146, null], "900 K": [-577, -379, -191, null]}, "third": {"300 K": [-434, -240, -84, null], "600 K": [-523, -327, -146, null], "900 K": [-576, -379, -191, null]}}, "conductivity_over_relaxation_time_1e18_per_ohm_m_s": {"300 K": [0.044, 0.44, 4.4, null], "600 K": [0.044, 0.44, 4.3, null], "900 K": [0.043, 0.43, 4.3, null]}, "conductivity_over_relaxation_time_by_axis_1e18_per_ohm_m_s": {"best conducting": {"300 K": [0.045, 0.45, 4.5, null], "600 K": [0.045, 0.45, 4.4, null], "900 K": [0.044, 0.44, 4.4, null]}, "second": {"300 K": [0.045, 0.45, 4.5, null], "600 K": [0.045, 0.45, 4.4, null], "900 K": [0.044, 0.44, 4.3, null]}, "third": {"300 K": [0.043, 0.43, 4.2, null], "600 K": [0.042, 0.42, 4.1, null], "900 K": [0.041, 0.41, 4.1, null]}}, "fermi_level_above_the_conduction_band_bottom_eV": {"300 K": [-0.06, 0.0, 0.12, null], "600 K": [-0.19, -0.06, 0.1, null], "900 K": [-0.33, -0.14, 0.07, null]}, "conductivity_mass_in_electron_masses": {"300 K": [0.63, 0.64, 0.65, null], "600 K": [0.64, 0.65, 0.65, null], "900 K": [0.65, 0.65, 0.66, null]}, "seebeck_mass_in_electron_masses": {"300 K": [0.63, 0.63, 0.63, null], "600 K": [0.63, 0.63, 0.64, null], "900 K": [0.64, 0.64, 0.64, null]}, "highest_power_factor_over_relaxation_time_1e10_W_per_m_K2_s": {"300 K": 3.3, "600 K": 9.3, "900 K": 17}, "doping_at_that_power_factor_per_cm3": {"300 K": 4e+19, "600 K": 1e+20, "900 K": 2e+20}, "seebeck_coefficient_at_that_power_factor_microvolt_per_K": {"300 K": -130, "600 K": -131, "900 K": -132}, "gap_of_these_bands_eV": 10.82}, "structure": {"cell": {"a": 8.75, "b": 5.094, "c": 5.433, "beta": 89.83}, "sites": [["Mg", "2a", 0, 0, 0], ["B", "4i", 0.3407, 0, 0.2979], ["F", "4i", 0.2017, 0, 0.1639], ["F", "4i", 0.3171, 0, 0.543], ["F", "8j", 0.0748, 0.2758, 0.777]], "relaxed_in": "r²SCAN+rVV10", "starting_structure": "a calculated one, made by putting other elements into a structure from the Materials Project or the Crystallography Open Database and relaxing it with the learned potential PET-OMat"}, "ground_state": {"method": "r²SCAN+rVV10", "program": "dft", "energy_above_hull_meV_per_atom": 0, "magnetic_order": "none"}, "notes_on_the_results": {"notes": ["The bands are r²SCAN's, corrected by a fit to HSE06's own levels at 58 k-points. Near the edges the fit misses a point that is left out of it by about 1 meV, on average.", "The bands have a gap of 10.82 eV, against a gap of 9.34 eV in r²SCAN with spin–orbit coupling.", "Within 0.3 eV of their bottom, the conduction bands have minima at Γ (one valley).", "A null Seebeck coefficient at one doping is where the Fermi level would lie over 0.5 eV beyond the gap, which wasn't calculated."]}, "run_times": {"this_property": ["r²SCAN single point, 2 runs (11 atoms): 6 s (72 k-points) and 13 s (300 k-points) on 4 vCPUs (AMD EPYC).", "r²SCAN single point with band energies, 2 runs (11 atoms, 72 k-points): 7 s (bands at 36 k-points) and 13 s (bands at 141 k-points) on 4 vCPUs (AMD EPYC).", "r²SCAN+SOC single point with band energies, 4 runs (11 atoms, 72 k-points): from 8 s (bands at 17 k-points) to 19 s (bands at 86 k-points) on 16 vCPUs (AMD EPYC), summing to 50 s.", "Gaussian-process model of a hybrid's correction to the bands, 3 runs: 1 to 2 s each on 4 vCPUs, summing to 4 s.", "HSE06+SOC single point with band energies, 2 runs (11 atoms, 48 k-points, light settings): 40 s (bands at 23 k-points) and 40 s (bands at 18 k-points) on 16 vCPUs (AMD EPYC).", "BoltzTraP2, band interpolation and Boltzmann transport (11 atoms, 10 bands, 167 irreducible k-points): 7 s on 4 vCPUs (AMD EPYC).", "BoltzTraP2, band interpolation and search for valleys (11 atoms, 10 bands, 167 irreducible k-points): 3 s on 4 vCPUs (AMD EPYC).", "Together these used 38 vCPU-minutes."]}}